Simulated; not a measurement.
{"formula": "Tb2S3", "space_group": "Pnma", "property": "band gap", "method": {"name": "HSE06, without phonons or spin–orbit coupling", "program": "our DFT code", "known_error": "In our tests on six semiconductors with 4f electrons in the core, HSE06's gap was narrower than the measured one, mostly an edge of absorption, by 0.35 eV on average and by up to 0.6."}, "notes": ["HSE06's band edges were sought on its k-mesh, at points where the ground state's bands lie at or near their edges, and where its own levels pointed to a narrower gap. So a place that symmetry doesn't fix is usually taken from those bands, and is only rough.", "Real 4f levels can lie within the gap, and absorb light below it.", "Coordinates of k are in the reciprocal axes of the conventional cell.", "The remaining notes are on the crystal's structure and ground state.", "Tb is calculated as trivalent, with its 4f electrons held in the core, so their moment and levels are left out. Its PAW file is pslibrary's, regenerated with an added f projector that was set by agreement with VASP."], "caution": "The crystal's structure or ground state is in some doubt; see the notes after the results.", "values": {"band_gap_eV": 1.49, "gap_type": "indirect, but nearly direct", "valence_top_at": "near k = (0.42, 0, 0)", "conduction_bottom_at": "Γ", "least_direct_gap_eV": 1.51, "least_direct_gap_at": "Γ"}, "structure": {"cell": {"a": 7.329, "b": 3.901, "c": 15.232}, "sites": [["Tb", "4c", 0.1406, 0.25, 0.2046], ["Tb", "4c", 0.2659, 0.25, 0.9572], ["S", "4c", 0.0102, 0.25, 0.3924], ["S", "4c", 0.1508, 0.25, 0.7815], ["S", "4c", 0.3763, 0.25, 0.5677]], "relaxed_in": "r²SCAN", "starting_structure": "a calculated one from the Materials Project"}, "ground_state": {"method": "r²SCAN", "program": "our DFT code", "energy_above_hull_meV_per_atom": 5, "band_gap_eV": 1.04, "magnetic_order_without_4f_moments": "none"}, "notes_on_the_results": {"notes": ["The remaining notes are on the crystal's structure and ground state.", "The crystal lies 5 meV per atom above another structure of this formula, one from the Materials Project in space group Pnma too but with its atoms arranged differently."]}, "run_times": {"this_property": ["Our DFT code, HSE06 single point with band energies (20 atoms, 32 k-points, bands at 3 k-points): 3.0 min on 32 vCPUs (AMD EPYC)."]}}